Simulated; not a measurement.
{"formula": "Cs2RbHgH5", "space_group": "I4/mcm", "property": "effective masses", "method": {"name": "r²SCAN without spin–orbit coupling or phonons, as the bare bands' conductivity masses, averaged over each edge's carriers at 300 K", "program": "The DFT code and BoltzTraP2 26.3.1", "known_error": "In our tests against HSE06 with spin–orbit coupling, r²SCAN's mean masses were 8% off for the electrons of 12 semiconductors and 13% off for the holes of nine, which were mostly too light."}, "notes": ["A carrier's mass is the harmonic mean over directions.", "The distance to the next band is the least at one k-point, among the states within 0.1 eV of the edge.", "The remaining notes are on the crystal's structure and ground state.", "The gap in r²SCAN is typically 20 to 30% too narrow, by our tests."], "structure": {"cell": {"a": 8.306, "c": 12.519}, "sites": [["Cs", "8h", 0.1803, 0.6803, 0], ["Rb", "4a", 0, 0, 0.25], ["Hg", "4b", 0, 0.5, 0.25], ["H", "4c", 0, 0, 0], ["H", "16l", 0.1237, 0.6237, 0.3349]], "relaxed_in": "r²SCAN", "starting_structure": "a calculated one from the Alexandria database"}, "values": {"electron_mass_mₑ": 0.52, "electron_masses_by_direction_mₑ": {"in the ab plane": 0.55, "along c": 0.46}, "electron_density_of_states_mass_mₑ": 0.51, "effective_density_of_conduction_states_at_300_K_per_cm3": 9.2e+18, "conduction_bottom_at": "Γ", "distance_to_the_next_conduction_band_eV": 0.19, "hole_mass_mₑ": 1.0, "hole_masses_by_direction_mₑ": {"in the ab plane": 0.9, "along c": 1.5}, "hole_density_of_states_mass_mₑ": 1.0, "effective_density_of_valence_states_at_300_K_per_cm3": 2.6e+19, "valence_top_at": "Γ", "distance_to_the_next_valence_band_eV": 0.73}, "ground_state": {"method": "r²SCAN", "program": "dft", "energy_above_hull_meV_per_atom": 15, "magnetic_order": "none"}, "run_times": {"this_property": ["r²SCAN single point with band energies, 2 runs (18 atoms, 3×3×3 k-mesh): 11 s (bands at 3 k-points) and 19 s (bands at 18 k-points) on 4 vCPUs (Intel Xeon).", "r²SCAN single point with band energies, 4 runs (18 atoms, 3×3×3 k-mesh): from 7 s (bands at 71 k-points) to 24 s (bands at 320 k-points) on 16 vCPUs, summing to 51 s.", "BoltzTraP2, band interpolation and Boltzmann transport (18 atoms, 3 bands, 161 irreducible k-points): 4 s on 4 vCPUs (Intel Xeon).", "Together these used 16 vCPU-minutes."]}}